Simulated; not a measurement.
{"formula": "NbNiCu", "space_group": "P-6m2", "property": "plasma frequency and Fermi velocity", "method": {"name": "r²SCAN", "program": "The DFT code and BoltzTraP2 26.3.1", "known_error": "In our tests on 28 metals, its plasma frequencies missed the measured ones by 13% in the median and were mostly too high, most of all in the magnets Fe and FeSn, at 1.7 and 2.6 times the measured."}, "notes": ["BoltzTraP2 interpolated the bands from 390 irreducible k-points. The sums over the Fermi surface are at 300 K, without spin–orbit coupling. The plasma frequency is Drude's, unscreened. All electrons are taken to have one mean free path λ, which isn't calculated. Correlations that make electrons heavier are left out."], "structure": {"cell": {"a": 4.174, "c": 2.612}, "sites": [["Nb", "1a", 0, 0, 0], ["Ni", "1d", "1/3", "2/3", 0.5], ["Cu", "1f", "2/3", "1/3", 0.5]], "relaxed_in": "r²SCAN", "starting_structure": "a calculated one from the Alexandria database"}, "values": {"plasma_frequency_eV": 5.85, "rms_fermi_velocity_1e5_m_per_s": 4.75, "resistivity_times_mean_free_path_1e-16_ohm_m2": 7.37, "lowest_plasma_frequency_eV": 5.44, "highest_plasma_frequency_eV": 6.58, "resistivity_times_mean_free_path_along_best_axis_1e-16_ohm_m2": 6.44, "resistivity_times_mean_free_path_along_worst_axis_1e-16_ohm_m2": 7.95}, "ground_state": {"method": "r²SCAN", "program": "dft", "energy_above_hull_meV_per_atom": 50, "magnetic_order": "none"}, "notes_on_the_results": {"notes": ["The plasma frequency is 5.44 eV in the ab plane and 6.58 along c, with a root mean square of 5.85. On their own k-mesh, these sums have 0.76 states per eV and atom at the Fermi level.", "The resistivity times λ is 7.95 × 10⁻¹⁶ Ω m² in the ab plane and 6.44 along c, with a harmonic mean of 7.37."]}, "run_times": {"this_property": ["r²SCAN single point with band energies, 3 runs (3 atoms, 1,500 k-points): from 10 s (bands at 160 k-points) to 15 s (bands at 320 k-points) on 4 vCPUs (AMD EPYC), summing to 37 s.", "BoltzTraP2, band interpolation and Boltzmann transport, 2 runs (3 atoms, 3 bands): 8 s (160 irreducible k-points) and 10 s (390 irreducible k-points) on 4 vCPUs (AMD EPYC).", "Together these used 3.7 vCPU-minutes."]}}